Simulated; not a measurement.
{"formula": "NiAuF5", "space_group": "C2/c", "property": "altermagnetism and spin splitting", "method": {"name": "r²SCAN+U (U = 2.4 eV on Ni)", "program": "dft", "known_error": "Its classing of a given order agreed with a second analysis for all 137 antiferromagnets in our tests, and r²SCAN overstated the largest splitting by 40% in the one metal that we set against photoemission (Yang et al., arXiv:2405.12575)."}, "notes": ["In the calculated order, spins are opposed in all of the Ni–Ni pairs at 3.59 Å and in none at 5.17 Å. The real crystal's pattern can be another.", "The remaining notes are on the crystal's structure and ground state.", "In our tests on five chlorides and bromides, the gap in r²SCAN with a U was up to 1.5 eV too narrow. We have tested no fluoride, whose gap may be several eV too narrow.", "r²SCAN+U can choose the wrong magnetic order, or give one to a crystal that really has none."], "structure": {"cell": {"a": 6.108, "b": 8.353, "c": 7.173, "beta": 96.43}, "sites": [["Ni", "4a", 0, 0, 0], ["Au", "4e", 0, 0.3702, 0.25], ["F", "4e", 0, 0.8987, 0.25], ["F", "8f", 0.1325, 0.1896, 0.3874], ["F", "8f", 0.1648, 0.4626, 0.9006]], "relaxed_in": "r²SCAN+U (U = 2.4 eV on Ni)", "starting_structure": "a calculated one from the Alexandria database"}, "values": {"is_altermagnet": true, "largest_spin_moment_within_a_sphere_μB": 1.74, "wave_type": "d", "mean_splitting_in_the_top_1_eV_of_filled_states_eV": 0.029, "mean_splitting_in_the_bottom_1_eV_of_empty_states_eV": 0.041, "largest_splitting_in_those_filled_states_eV": 0.171, "is_clearly_below_other_sorts_of_order": true, "best_other_order_less_best_altermagnet_meV_per_magnetic_atom": 1.0}, "ground_state": {"method": "r²SCAN+U", "program": "dft", "energy_above_hull_meV_per_atom": 98, "magnetic_order": "antiferromagnetic"}, "notes_on_the_results": {"notes": ["It is an altermagnet, of d-wave type. No translation or inversion takes one spin's atoms to the other's, but a twofold rotation does. So the two spins' bands are split, with a sign that changes across two surfaces through Γ. Of the orders that were searched, the best that isn't an altermagnet lies 1 meV per Ni higher. That compares the best order of each sort on the structure and k-points of the search's rougher runs, and so leaves out what each gains by relaxing. An order that alternates from cell to cell is no altermagnet. For each of the 5 distinct ways to double the cell, the one that is most like this order was also run, with no atom moved from this order's own relaxed structure. The lowest of those, which alternates across the (110) planes, lies 1 meV per Ni higher. The energy that is given for the best other order counts the lowest of the doubled cells too.", "The splittings leave out spin–orbit coupling, and are between each band and the same band of the other spin at its k-point. A mean splitting is over a mesh of 1,009 k-points that is skewed to keep off the planes where symmetry allows no splitting. The largest splitting found in the top 1 eV of the filled states is 0.17 eV, between −0.65 and −0.48 eV from the valence top, at the zone-boundary point k = (0.5, 0.5, −0.5). Bands are paired in order of energy, which understates a splitting where they cross. Here k is in the reciprocal axes of the conventional cell."]}, "run_times": {"this_property": ["r²SCAN+U single point with band energies, 2 runs (14 atoms, 216 k-points, bands at 252 k-points, spin-polarised): 36 to 41 s each on 16 vCPUs (AMD EPYC).", "r²SCAN+U single point, 6 runs (spin-polarised): from 14 s (14 atoms, 128 k-points) to 48 s (28 atoms, 64 k-points) on 16 vCPUs (AMD EPYC), summing to 3.0 min.", "Together these used 69 vCPU-minutes."]}}